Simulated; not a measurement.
{"formula": "Ho3Cu3Sb4", "space_group": "I-43d", "property": "lattice thermal conductivity", "of": {"temperature_K": 300}, "method": {"name": "the phonons' Boltzmann equation with three-phonon, four-phonon and isotope scattering, and wave-like tunnelling between branches, on forces from r²SCAN", "program": "Our DFT code, phono3py 4.13 and FourPhonon 1.3, with our own scripts for the force constants", "known_error": "In our test of r²SCAN near 300 K on 44 crystals that are bonded in three dimensions, it lay typically 13% above single crystals' measured values and 50% above polycrystals', and one in ten was off by a factor of 2."}, "notes": ["The crystal is taken as perfectly ordered, and any mixing of its elements on one kind of site, as in a solid solution, would usually lower the conductivity, and greatly if their masses differ widely.", "The conductivity is a mean over directions, for the perfect lattice as it is at 0 K, whether or not that survives to this temperature.", "The force constants were fitted to the forces in 50 randomly displaced supercells, with Born charges found by perturbation theory in our DFT code with r²SCAN.", "The strongest bonds set the cubic forces' share, which says little of a loosely held atom.", "The carriers' medians are weighted by the heat that each mode carries, and that of the free path needn't be the product of the other two. These medians follow whichever modes still carry the heat, so more scattering can raise them.", "Branches are counted from the lowest at each wavevector.", "The phonons' mesh has 343 wavevectors, and a listed mode's share of the heat is that of all its equivalent wavevectors together. The modes nearest Γ also stand for the longer waves that the mesh misses, so their shares, and those of the lowest frequencies, depend on the mesh.", "Tunnelling between branches is in the conductivity, and is left out of the shares of the heat and of the medians.", "The 4f levels of Ho, which scatter phonons and hold heat in a real crystal, are left out.", "Wavevectors q are in the reciprocal axes of the conventional cell.", "Our tests of these vibrations against measurement had no crystal with a partly filled 4f shell in the core.", "The values leave out spin–orbit coupling.", "The remaining notes are on the crystal's structure and ground state.", "Ho is calculated as trivalent, with its 4f electrons held in the core, so their moment and levels are left out. Its PAW file is pslibrary's, regenerated with an added f projector that was set by agreement with VASP.", "With spin–orbit coupling a gap in r²SCAN is usually too narrow, so it needn't be nearer the real one than the gap without.", "The ground state's values with spin–orbit coupling are our DFT code's without it, plus the changes that VASP finds in r²SCAN, since our DFT code can't add it with our PAW files that hold 4f electrons in the core."], "caution": "The crystal's structure or ground state is in some doubt; see the notes after the results.", "values": {"conductivity_W_per_m_K": 2.1, "isotopically_pure_conductivity_W_per_m_K": 2.1, "conductivity_in_100_nm_grains_W_per_m_K": 1.4, "frequency_below_which_heat_is_carried_in_100_nm_grains_cm-1": {"50%": 47, "90%": 123}, "percent_of_heat_by_the_lowest_three_branches_in_100_nm_grains": 64, "lattice_thermal_diffusivity_mm2_per_s": 1.1, "isochoric_heat_capacity_MJ_per_m3_K": 1.86, "heat_carriers": {"median_free_path_nm": 37, "median_speed_km_per_s": 2.2, "median_lifetime_ps": 16, "percent_of_heat_capacity_that_carries_half_the_heat": 0.51}, "frequency_below_which_heat_is_carried_cm-1": {"50%": 34, "90%": 108}, "percent_of_heat_by_frequency_cm-1": {"0 to 20": 22, "20 to 40": 32, "40 to 60": 23, "60 to 80": 5, "80 to 100": 6, "100 to 120": 5, "120 to 140": 5, "over 140": 2}, "percent_of_heat_by_branch": {"1": 25, "2": 25, "3": 26, "4": 2, "5": 0, "6": 0, "7 to 60": 22}, "modes_that_carry_the_most_heat": [{"branch": 3, "at": "q = (1/7, 1/7, 0)", "equivalent_wavevectors": 12, "frequency_cm-1": 29, "speed_km_per_s": 4.0, "lifetime_ps": 28, "percent_of_heat": 14.1}, {"branch": 1, "at": "q = (1/7, 1/7, 0)", "equivalent_wavevectors": 12, "frequency_cm-1": 17, "speed_km_per_s": 2.4, "lifetime_ps": 63, "percent_of_heat": 11.3}, {"branch": 2, "at": "q = (1/7, 1/7, 0)", "equivalent_wavevectors": 12, "frequency_cm-1": 18, "speed_km_per_s": 2.4, "lifetime_ps": 60, "percent_of_heat": 11.1}, {"branch": 3, "at": "q = (2/7, 1/7, 1/7)", "equivalent_wavevectors": 24, "frequency_cm-1": 49, "speed_km_per_s": 3.5, "lifetime_ps": 11, "percent_of_heat": 6.5}, {"branch": 2, "at": "q = (2/7, 1/7, 1/7)", "equivalent_wavevectors": 24, "frequency_cm-1": 29, "speed_km_per_s": 2.2, "lifetime_ps": 19, "percent_of_heat": 4.3}, {"branch": 1, "at": "q = (2/7, 1/7, 1/7)", "equivalent_wavevectors": 24, "frequency_cm-1": 29, "speed_km_per_s": 2.1, "lifetime_ps": 16, "percent_of_heat": 3.4}, {"branch": 3, "at": "q = (2/7, 0, 0)", "equivalent_wavevectors": 6, "frequency_cm-1": 41, "speed_km_per_s": 3.8, "lifetime_ps": 18, "percent_of_heat": 3.4}, {"branch": 2, "at": "q = (3/7, 2/7, 1/7)", "equivalent_wavevectors": 48, "frequency_cm-1": 42, "speed_km_per_s": 1.8, "lifetime_ps": 8.5, "percent_of_heat": 2.2}], "heat_capacity_weighted_anharmonic_linewidth_percent_of_frequency": 1.3, "cubic_forces_at_classical_thermal_displacements_percent_of_harmonic": 18, "four_phonon_percent_of_heat_carrying_phonons_scattering": 4, "tunnelling_percent_of_conductivity": 9}, "structure": {"cell": {"a": 9.512}, "sites": [["Ho", "12a", 0.375, 0, 0.25], ["Cu", "12b", 0.875, 0, 0.25], ["Sb", "16c", 0.0788, 0.0788, 0.0788]], "relaxed_in": "r²SCAN", "starting_structure": "a calculated one from the Materials Project"}, "ground_state": {"method": "r²SCAN", "program": "our DFT code", "energy_above_hull_meV_per_atom": 0, "magnetic_order_without_4f_moments": "none"}, "notes_on_the_results": {"notes": ["The conductivity would be 4% higher without four-phonon scattering, and unchanged in the relaxation-time approximation.", "Our own correction for the longest sound waves, which phono3py's mesh samples poorly, gives 17% of the conductivity.", "The grains' walls are taken to scatter every phonon. The conductivity in grains includes 0.20 W/(m K) of tunnelling, which was calculated again with the walls' scattering added to the modes' widths.", "Tunnelling isn't calculated again for the mean values without four-phonon scattering and with one isotope of each element, but is held at 0.20 W/(m K).", "By the fitted force constants, the lowest optical mode at Γ is 63 cm⁻¹, with 82% of its kinetic energy on Ho and 14% on Sb; and the lowest mode of the waves that double the cell, at N, is 51 cm⁻¹, moving the atoms mostly across the wavevector, with 59% of its kinetic energy on Ho, 27% on Sb and 14% on Cu. A mode can be low because its atoms are heavy, so these shares needn't show which atom is held most loosely.", "A separate calculation of its harmonic spectrum, by frozen waves, found no imaginary mode at its own wavevectors.", "The remaining notes are on the crystal's structure and ground state.", "The ground state's band edges weren't searched for again with spin–orbit coupling, so its gap with that may be too wide.", "Without spin–orbit coupling, a narrow gap in r²SCAN of a compound of Sb, Te, Hg or Tl can be too wide as well as too narrow."]}, "run_times": {"this_property": ["Drawing of randomly displaced supercells: 1 s on 4 vCPUs (AMD EPYC).", "Our DFT code, r²SCAN single point, 54 runs: from 44 s (60 atoms, 12 k-points) to 9.2 min (100 atoms, 36 k-points) on 16 vCPUs, summing to 2.2 h.", "Our DFT code, r²SCAN DFPT permittivity and Born charges with their ground state (20 atoms, 5×5×5 k-mesh, 10×10×10 k-mesh for the field's response in a reduced basis): 8.7 min on 16 vCPUs (AMD EPYC).", "phono3py and FourPhonon, phonon Boltzmann transport with three-phonon scattering and randomly sampled four-phonon processes, after a fit of force constants to given forces (20 atoms, 343 three-phonon q-points): 91 s on 16 vCPUs (AMD EPYC).", "Together these used 38 vCPU-hours."]}}